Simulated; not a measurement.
{"formula": "SrPtAs", "space_group": "P6_3/mmc", "property": "electron–phonon coupling and superconductivity", "method": {"name": "Harmonic phonons and their coupling to the electrons by linear response in PBEsol, with spin–orbit coupling, and then the isotropic Eliashberg equations, with an assumed μ* of 0.13, the conventional value (arXiv:cond-mat/9604124), which we take at the phonons' root mean square energy", "program": "dft", "known_error": "In our tests on 11 heavy superconductors it gave 0.4 to 3.4 times the measured transition temperatures, and typically 0.8 times."}, "notes": ["The mesh of phonons stands for a supercell 13 Å wide. The electrons' smearing of 0.4 eV, with which the phonons were calculated, can hide a weak charge-density wave. For the sums over the Fermi surface, the phonons and their coupling were interpolated onto a much denser mesh.", "Our own script gets the gap at 0 K, which is Δ and not 2Δ, from the isotropic transition by Mitrović's fit, the coherence length from that gap, and the penetration depth from λ and the plasma energy, as means over directions for a crystal without defects.", "It's in PBEsol since we don't run r²SCAN's linear response with spin–orbit coupling.", "The remaining notes are on the crystal's structure and ground state.", "A real form can lie above another if it is made at high pressure or temperature. DFT can also misrank two forms, as r²SCAN puts rutile above anatase, and hcp Co above bcc."], "caution": "Some of these results are doubtful; see the notes after them.", "values": {"electron_phonon_coupling_lambda": 0.73, "lambda_by_the_element_that_moves": {"Sr": 0.16, "Pt": 0.3, "As": 0.26}, "three_lowest_branches_share_of_lambda_percent": 22, "most_strongly_coupled_share_of_the_zone_that_gives_half_of_lambda_percent": 39, "superconducting_temperature_K": 3.2, "superconducting_temperature_at_other_mu_star_K": {"0.10": 4.2, "0.16": 2.3}, "superconducting_temperature_anisotropic_K": 3.4, "superconducting_temperature_by_mcmillans_formula_K": 3.4, "superconducting_temperature_by_allen_and_dynes_formula_K": 3.5, "superconducting_gap_meV": 0.5, "gap_spread_percent": 43, "london_penetration_depth_nm": 56, "coherence_length_nm": 130, "sommerfeld_coefficient_with_phonon_enhancement_mJ_per_K2_per_mol_of_formula_units": 7.7, "states_of_both_spins_at_fermi_level_per_eV_per_atom": 0.63, "plasma_energy_eV": 4.6, "root_mean_square_fermi_speed_1e6_m_per_s": 0.55, "coupling_weighted_logarithmic_mean_phonon_energy_meV": 9.8, "coupling_weighted_root_mean_square_phonon_energy_meV": 12, "lambda_times_mean_square_phonon_energy_meV2": 99, "phonon_energy_below_which_half_of_lambda_lies_meV": 8.8, "highest_phonon_energy_meV": 29}, "measured": ["The measured superconducting critical temperature is 2.4 K, by magnetisation, on a polycrystal (Nishikubo et al., arXiv:1105.1848, 2011).", "The measured Sommerfeld coefficient is 7.31 mJ/K² per mole of formula units (quoted by Kudo et al., arXiv:1809.00756, 2018).", "A measured coefficient includes the enhancement of the electrons' mass by phonons and by spin fluctuations.", "Measured: Sommerfeld coefficient 2.44 mJ/(K² mol of atoms)."], "structure": {"cell": {"a": 4.264, "c": 9.022}, "sites": [["Sr", "2a", 0, 0, 0], ["Pt", "2c", "1/3", "2/3", 0.25], ["As", "2d", "1/3", "2/3", 0.75]], "relaxed_in": "r²SCAN", "starting_structure": "a calculated one from the Materials Project"}, "ground_state": {"method": "r²SCAN", "program": "dft", "energy_above_hull_meV_per_atom": 15, "magnetic_order": "none"}, "notes_on_the_results": {"notes": ["The values aren't for the structure given, but for the one to which it relaxes again in PBEsol without spin–orbit coupling, where its volume is 2.4% smaller.", "The anisotropic transition temperature is from equations that let the gap vary over the Fermi surface, and follow the density of states away from the Fermi level. At a quarter of that temperature, the middle 90% of the states at the Fermi level have gaps of 0.46 to 0.68 meV, a spread of 43% of their mean.", "With an eighth of the points on the mesh for the Fermi surface, λ comes out within 1%, and the transition within 0.1 K. The full mesh's density of states is within 3% of the converged one. The phonons' own mesh wasn't refined. At q = (0.5, 0, 0) and q = (0.5, 0, 0.5) in the reciprocal axes of the cell that is given, where a distortion would double the primitive cell, the phonons are merely interpolated, so an instability there could be missed.", "The remaining notes are on the crystal's structure and ground state.", "The crystal lies 15 meV per atom above another structure of this formula, one from Alexandria in space group I4_1md."]}, "run_times": {"this_property": ["PBEsol single point, 2 runs (6 atoms): 4 s (81 k-points) and 15 s (864 k-points) on 4 vCPUs.", "PBEsol relaxation (6 atoms, 324 k-points, 5 steps): 12 s on 4 vCPUs (Intel Xeon).", "PBEsol+SOC DFPT electron–phonon coupling with its ground state, Boltzmann resistivity and Eliashberg equations (6 atoms, 486 k-points, 18-point q-mesh, 9,216-point fine k- and q-mesh): 24 min on 60 vCPUs (AMD EPYC).", "Together these used 24 vCPU-hours."]}}